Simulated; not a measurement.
{"material": "Pm-3m HfRu(100) on Pnma NiSi(001)", "family": "joints between two conductors", "design": {"substrate": "NiSi", "film": "HfRu", "fit": 1}, "method": "One abrupt interface between two stoichiometric slabs in vacuum, at 0 K, with the film strained to the substrate. Indices are on the axes of each space group's standard setting. Each crystal was relaxed beforehand in r²SCAN+rVV10 in VASP. The learned potential PET-MAD ranked its faces and endings, and with D3 chose the arrangement, and but for magnetic metals and some other magnets set the film's thinning and inner displacements and each slab's far face, which DFT holds as they are. r²SCAN+rVV10 in our DFT code (PAW, 480 eV, dipole correction) relaxed up to 6 Å on each side of the interface, and the same atoms of each slab alone, for up to three pairs of endings. The values are those of the pair with the highest work of separation less the cost of its two cuts, which is the potential's less what the bare slabs gain in DFT.", "check_against_measurements": {"summary": "The works were compared with published values for 30 pairs. The 6 pairs of solid elements, whose values rest on estimated surface energies, were 0.27 J/m² off (root mean square), but the 24 of a metal on a carbide, nitride or boride, mostly measured as liquid drops and then raised by 28% (the median by which the solid metals' calculated surface energies exceed their liquids' measured surface tensions), were 1.3 J/m² too high on average, and their differences hardly beat predicting none (1.15 against 1.26 J/m²). The work functions of 41 faces, nearly all of elements, were 0.31 eV off, and 0.11 eV too low on average. Works between other compounds, and the distance, are unchecked. About a fifth of the library was added after this comparison: most of its magnets, ordered alloys and semimetals, every crystal of over 24 atoms, and those with Pr, Nd or a noble gas.", "properties": {"work of separation": {"bar": "missed, with an error in a change of 1.18 J/m², against a bar of 0.45 and 1.44 for predicting no change", "least_change_taken_as_resolved": "1.45 J/m²"}, "contact potential": {"bar": "missed, with an error in a change of 0.41 eV, against a bar of 0.30 and 0.82 for predicting no change", "least_change_taken_as_resolved": "0.45 eV"}}}, "warnings": ["Nothing tests how far the two crystals would react in time, or whether this interface could be grown. Other faces, endings or oxygen contents can give very different values."], "caution": "Some of these results are doubtful; see the notes after them.", "substrate": {"formula": "NiSi", "space_group": "Pnma", "lattice_lengths_A": [5.109, 3.329, 5.567], "face": "(001)", "cells_in_the_ending": 1, "outer_planes_before_relaxing": "Si, Ni at 0.6 Å, Ni at 1.3 Å, Si at 1.9 Å", "on_the_relaxed_bare_face": "each element's outermost atom lies at a depth of 0.0 Å for Si and 0.6 Å for Ni", "bare_work_function_eV": 4.58}, "film": {"formula": "HfRu", "space_group": "Pm-3m", "lattice_lengths_A": [3.219, 3.219, 3.219], "face": "(100)", "cells_in_the_ending": 1, "outer_planes_before_relaxing": "Ru, Hf at 1.6 Å", "on_the_relaxed_bare_face": "each element's outermost atom lies at a depth of 0.0 Å for Ru and 1.3 Å for Hf", "note": "The lattice lengths are the unstrained crystal's, and the bare levels the strained film's.", "bare_work_function_eV": 3.94}, "fit": "10 cells of HfRu(100) on 6 of NiSi(001), with [03-1] along [010], in 102.0 Å² and 200 atoms; the film is strained by +0.4% and −1.9% in the plane and +0.5% along its normal", "values": {"work_of_separation_J_per_m2": 4.61, "shortest_distance_across_A": 2.31, "contact_potential_eV": -0.64}, "standard_errors": {}, "definitions": {"work_of_separation_J_per_m2": "The energy to part the interface into two relaxed slabs, with the film still strained.", "shortest_distance_across_A": "The shortest distance between an atom of the substrate and one of the film.", "contact_potential_eV": "The film's work function less the substrate's, on the bare faces that join."}, "search": ["the learned potential PET-MAD, with D3's dispersion, relaxed 32 placings of 2 pairs of endings, and has a work of separation of 4.87 J/m² for this one", "NiSi ends, before relaxing and in one cell of its face, in Si, Ni at 0.6 Å, Ni at 1.3 Å, Si at 1.9 Å", "HfRu ends, before relaxing and in one cell of its face, in Ru, Hf at 1.6 Å"], "other_endings": ["in the same DFT with HfRu ending in Hf, Ru at 1.6 Å, which ranks 0.57 J/m² behind: contact potential −0.15 eV and work of separation 4.02 J/m², with a bare work function of 4.44 eV for HfRu and Ru–Si nearest across (its joined cell's furthest atom, of Si, moved 1.75 Å; less sure, for a rearranged joined cell)"], "bonding": "shortest distance across 2.31 Å (Ru–Si, the film's atom first); contacts within 1.17 times their covalent radii and 0.7 Å of both atoms' shortest: Ru–Si 21.6 per nm² at 2.31–2.94 Å, Ru–Ni 16.7 per nm² at 2.47–3.15 Å, Hf–Si 3.9 per nm² at 2.75–2.84 Å", "structure": {"cell_A": [[9.986, 0.0, 0.0], [0.0, 10.218, 0.0], [0.0, 0.0, 40.32]], "symbols": "Si Ni Ni Si Si Ni Ni Si Si Ni Ni Si Si Ni Ni Si Si Ni Ni Si Si Ni Ni Si Si Ni Ni Si Si Ni Ni Si Si Ni Ni Si Si Ni Ni Si Si Ni Ni Si Si Ni Ni Si Si Ni Ni Si Si Ni Ni Si Si Ni Ni Si Si Ni Ni Si Si Ni Ni Si Si Ni Ni Si Si Ni Ni Si Si Ni Ni Si Si Ni Ni Si Si Ni Ni Si Si Ni Ni Si Si Ni Ni Si Si Ni Ni Si Si Ni Ni Si Si Ni Ni Si Si Ni Ni Si Si Ni Ni Si Si Ni Ni Si Hf Ru Hf Ru Hf Ru Hf Ru Hf Ru Hf Ru Hf Ru Hf Ru Hf Ru Hf Ru Hf Ru Hf Ru Hf Ru Hf Ru Hf Ru Hf Ru Hf Ru Hf Ru Hf Ru Hf Ru Hf Ru Hf Ru Hf Ru Hf Ru Hf Ru Hf Ru Hf Ru Hf Ru Hf Ru Hf Ru Hf Ru Hf Ru Hf Ru Hf Ru Hf Ru Hf Ru Hf Ru Hf Ru Hf Ru Hf Ru", "substrate_atoms": 120, "positions_from_the_learned_potential_A": [[2.5, 0.94, 7.46], [0.83, 2.42, 7.88], [0.83, 5.02, 8.54], [2.5, 3.46, 9.01], [0.83, 1.61, 10.03], [2.5, 0.02, 10.59], [2.5, 2.6, 11.25], [0.83, 4.19, 11.84], [2.5, 0.91, 12.76], [0.83, 2.51, 13.35], [0.83, 5.07, 14.03], [2.5, 3.47, 14.62], [0.86, 1.6, 15.54], [2.58, 0.03, 16.18], [2.51, 2.55, 16.76], [0.87, 4.14, 17.42], [2.67, 0.96, 18.52], [9.46, 3.27, 19.01], [0.81, 5.25, 19.69], [0.78, 1.99, 20.38], [2.5, 6.04, 7.46], [0.83, 7.53, 7.88], [0.83, 10.13, 8.54], [2.5, 8.57, 9.01], [0.83, 6.72, 10.03], [2.5, 5.13, 10.59], [2.5, 7.71, 11.25], [0.83, 9.3, 11.84], [2.5, 6.02, 12.76], [0.83, 7.62, 13.35], [0.83, 10.18, 14.03], [2.5, 8.58, 14.62], [0.8, 6.74, 15.58], [2.48, 5.16, 16.13], [2.5, 7.73, 16.8], [0.83, 9.33, 17.34], [2.36, 6.12, 18.35], [0.72, 7.66, 18.87], [0.87, 10.13, 19.42], [2.44, 8.65, 20.06], [5.83, 0.94, 7.46], [4.16, 2.42, 7.88], [4.16, 5.02, 8.54], [5.82, 3.46, 9.01], [4.16, 1.61, 10.03], [5.82, 0.02, 10.59], [5.82, 2.6, 11.25], [4.16, 4.19, 11.84], [5.82, 0.91, 12.76], [4.16, 2.51, 13.35], [4.16, 5.07, 14.03], [5.82, 3.47, 14.62], [4.16, 1.63, 15.52], [5.84, 0.04, 16.17], [5.8, 2.59, 16.73], [4.09, 4.02, 17.45], [5.8, 1.05, 18.44], [2.21, 3.19, 19.08], [3.94, 5.09, 19.43], [4.0, 3.02, 20.47], [5.83, 6.04, 7.46], [4.16, 7.53, 7.88], [4.16, 10.13, 8.54], [5.82, 8.57, 9.01], [4.16, 6.72, 10.03], [5.82, 5.13, 10.59], [5.82, 7.71, 11.25], [4.16, 9.3, 11.84], [5.82, 6.02, 12.76], [4.16, 7.62, 13.35], [4.16, 10.18, 14.03], [5.82, 8.58, 14.62], [4.18, 6.74, 15.57], [5.82, 5.13, 16.13], [5.86, 7.67, 16.85], [4.24, 9.3, 17.52], [5.79, 5.85, 18.32], [4.21, 7.55, 18.93], [4.42, 10.02, 19.68], [5.89, 7.05, 20.49], [9.15, 0.94, 7.46], [7.49, 2.42, 7.88], [7.49, 5.02, 8.54], [9.15, 3.46, 9.01], [7.49, 1.61, 10.03], [9.15, 0.02, 10.59], [9.15, 2.6, 11.25], [7.49, 4.19, 11.84], [9.15, 0.91, 12.76], [7.49, 2.51, 13.35], [7.49, 5.07, 14.03], [9.15, 3.47, 14.62], [7.48, 1.64, 15.54], [9.11, 0.05, 16.12], [9.19, 2.61, 16.7], [7.5, 3.99, 17.5], [9.21, 1.01, 18.32], [5.71, 3.32, 19.04], [7.48, 4.93, 19.58], [7.59, 2.4, 19.85], [9.15, 6.04, 7.46], [7.49, 7.53, 7.88], [7.49, 10.13, 8.54], [9.15, 8.57, 9.01], [7.49, 6.72, 10.03], [9.15, 5.13, 10.59], [9.15, 7.71, 11.25], [7.49, 9.3, 11.84], [9.15, 6.02, 12.76], [7.49, 7.62, 13.35], [7.49, 10.18, 14.03], [9.15, 8.58, 14.62], [7.48, 6.73, 15.54], [9.12, 5.14, 16.17], [9.09, 7.69, 16.83], [7.48, 9.34, 17.51], [9.11, 5.98, 18.42], [7.48, 7.58, 18.99], [7.55, 0.12, 19.57], [9.07, 8.36, 20.39], [7.97, 0.99, 32.86], [6.97, 9.16, 31.29], [7.97, 0.99, 29.6], [6.97, 9.16, 27.99], [7.96, 0.99, 26.35], [6.95, 9.17, 24.77], [7.91, 0.99, 23.05], [6.95, 9.02, 21.57], [8.97, 8.14, 32.86], [7.97, 6.1, 31.29], [8.97, 8.14, 29.6], [7.97, 6.1, 27.99], [8.97, 8.15, 26.38], [8.0, 6.09, 24.78], [8.98, 8.17, 23.18], [8.02, 6.28, 21.56], [9.97, 5.08, 32.86], [8.97, 3.03, 31.29], [9.97, 5.08, 29.6], [8.97, 3.03, 27.99], [9.98, 5.08, 26.33], [8.97, 3.05, 24.76], [0.02, 5.13, 22.99], [9.01, 3.08, 21.6], [4.98, 10.18, 32.86], [3.98, 8.14, 31.29], [4.98, 10.19, 29.6], [3.98, 8.14, 27.99], [4.97, 10.18, 26.33], [3.97, 8.13, 24.75], [4.94, 10.15, 22.97], [4.05, 8.05, 21.6], [5.97, 7.12, 32.86], [4.97, 5.07, 31.29], [5.98, 7.12, 29.6], [4.97, 5.08, 27.99], [5.97, 7.12, 26.39], [4.99, 5.05, 24.78], [6.01, 7.08, 23.23], [5.1, 5.0, 21.62], [6.97, 4.05, 32.86], [5.97, 2.01, 31.29], [6.97, 4.06, 29.6], [5.97, 2.01, 27.99], [6.98, 4.05, 26.35], [5.97, 1.99, 24.74], [7.02, 4.06, 23.06], [5.9, 1.97, 21.45], [1.98, 9.16, 32.86], [0.98, 7.12, 31.29], [1.98, 9.16, 29.6], [0.98, 7.12, 27.99], [1.98, 9.16, 26.34], [1.0, 7.12, 24.75], [1.98, 9.18, 23.06], [0.97, 7.26, 21.52], [2.98, 6.1, 32.86], [1.98, 4.05, 31.29], [2.98, 6.1, 29.6], [1.98, 4.05, 27.99], [2.98, 6.1, 26.33], [1.98, 4.06, 24.76], [2.99, 6.06, 23.01], [2.03, 3.92, 21.57], [3.98, 3.03, 32.86], [2.98, 0.99, 31.29], [3.98, 3.03, 29.6], [2.98, 0.99, 27.99], [3.98, 3.03, 26.38], [2.98, 0.97, 24.76], [3.98, 2.99, 23.19], [2.81, 1.0, 21.34], [0.98, 2.01, 32.86], [9.97, 10.18, 31.29], [0.98, 2.01, 29.6], [9.97, 10.18, 27.99], [0.98, 2.01, 26.38], [9.95, 10.2, 24.8], [0.96, 2.02, 23.19], [9.88, 0.02, 21.68]], "relaxed_positions_A": [[2.5, 0.94, 7.46], [0.83, 2.42, 7.88], [0.83, 5.02, 8.54], [2.5, 3.46, 9.01], [0.83, 1.61, 10.03], [2.5, 0.02, 10.59], [2.5, 2.6, 11.25], [0.83, 4.19, 11.84], [2.5, 0.91, 12.76], [0.83, 2.51, 13.35], [0.83, 5.07, 14.03], [2.5, 3.47, 14.62], [0.85, 1.6, 15.54], [2.58, 0.02, 16.17], [2.47, 2.57, 16.76], [0.85, 4.14, 17.48], [2.62, 0.99, 18.52], [9.46, 3.27, 19.07], [0.83, 5.25, 19.7], [0.79, 1.97, 20.44], [2.5, 6.04, 7.46], [0.83, 7.53, 7.88], [0.83, 10.13, 8.54], [2.5, 8.57, 9.01], [0.83, 6.72, 10.03], [2.5, 5.13, 10.59], [2.5, 7.71, 11.25], [0.83, 9.3, 11.84], [2.5, 6.02, 12.76], [0.83, 7.62, 13.35], [0.83, 10.18, 14.03], [2.5, 8.58, 14.62], [0.8, 6.72, 15.6], [2.49, 5.16, 16.14], [2.51, 7.72, 16.81], [0.85, 9.34, 17.37], [2.4, 6.12, 18.39], [0.74, 7.67, 18.9], [0.84, 10.15, 19.43], [2.41, 8.66, 20.14], [5.83, 0.94, 7.46], [4.16, 2.42, 7.88], [4.16, 5.02, 8.54], [5.82, 3.46, 9.01], [4.16, 1.61, 10.03], [5.82, 0.02, 10.59], [5.82, 2.6, 11.25], [4.16, 4.19, 11.84], [5.82, 0.91, 12.76], [4.16, 2.51, 13.35], [4.16, 5.07, 14.03], [5.82, 3.47, 14.62], [4.16, 1.64, 15.54], [5.84, 0.02, 16.17], [5.8, 2.58, 16.74], [4.08, 3.99, 17.5], [5.81, 1.06, 18.49], [2.2, 3.2, 19.12], [3.99, 5.08, 19.46], [3.99, 2.97, 20.5], [5.83, 6.04, 7.46], [4.16, 7.53, 7.88], [4.16, 10.13, 8.54], [5.82, 8.57, 9.01], [4.16, 6.72, 10.03], [5.82, 5.13, 10.59], [5.82, 7.71, 11.25], [4.16, 9.3, 11.84], [5.82, 6.02, 12.76], [4.16, 7.62, 13.35], [4.16, 10.18, 14.03], [5.82, 8.58, 14.62], [4.18, 6.73, 15.58], [5.84, 5.13, 16.14], [5.86, 7.68, 16.85], [4.23, 9.31, 17.52], [5.79, 5.87, 18.33], [4.21, 7.57, 18.95], [4.33, 10.09, 19.64], [5.87, 7.02, 20.53], [9.15, 0.94, 7.46], [7.49, 2.42, 7.88], [7.49, 5.02, 8.54], [9.15, 3.46, 9.01], [7.49, 1.61, 10.03], [9.15, 0.02, 10.59], [9.15, 2.6, 11.25], [7.49, 4.19, 11.84], [9.15, 0.91, 12.76], [7.49, 2.51, 13.35], [7.49, 5.07, 14.03], [9.15, 3.47, 14.62], [7.49, 1.65, 15.56], [9.11, 0.04, 16.14], [9.2, 2.62, 16.72], [7.49, 3.96, 17.54], [9.2, 1.05, 18.35], [5.71, 3.28, 19.08], [7.44, 4.94, 19.6], [7.58, 2.41, 19.92], [9.15, 6.04, 7.46], [7.49, 7.53, 7.88], [7.49, 10.13, 8.54], [9.15, 8.57, 9.01], [7.49, 6.72, 10.03], [9.15, 5.13, 10.59], [9.15, 7.71, 11.25], [7.49, 9.3, 11.84], [9.15, 6.02, 12.76], [7.49, 7.62, 13.35], [7.49, 10.18, 14.03], [9.15, 8.58, 14.62], [7.49, 6.73, 15.56], [9.11, 5.14, 16.19], [9.1, 7.69, 16.86], [7.48, 9.35, 17.54], [9.1, 6.01, 18.49], [7.45, 7.59, 19.01], [7.55, 0.11, 19.6], [9.1, 8.36, 20.4], [7.98, 0.96, 32.9], [6.98, 9.13, 31.34], [7.98, 0.96, 29.65], [6.98, 9.14, 28.03], [7.97, 0.97, 26.4], [6.96, 9.14, 24.82], [7.94, 0.97, 23.12], [6.98, 8.99, 21.61], [8.98, 8.11, 32.9], [7.98, 6.07, 31.34], [8.98, 8.12, 29.65], [7.98, 6.07, 28.03], [8.98, 8.12, 26.43], [8.0, 6.06, 24.82], [8.97, 8.13, 23.23], [8.01, 6.24, 21.62], [9.98, 5.05, 32.9], [8.98, 3.0, 31.34], [9.98, 5.05, 29.65], [8.98, 3.0, 28.03], [9.98, 5.05, 26.39], [8.98, 3.02, 24.81], [0.01, 5.1, 23.07], [9.02, 3.03, 21.67], [4.98, 10.16, 32.9], [3.98, 8.11, 31.34], [4.98, 10.16, 29.65], [3.98, 8.11, 28.03], [4.98, 10.15, 26.39], [3.98, 8.11, 24.8], [4.97, 10.13, 23.06], [4.05, 8.05, 21.64], [5.98, 7.09, 32.9], [4.98, 5.05, 31.34], [5.98, 7.09, 29.65], [4.98, 5.05, 28.03], [5.98, 7.09, 26.44], [4.99, 5.03, 24.82], [6.01, 7.06, 23.27], [5.07, 4.98, 21.68], [6.98, 4.03, 32.9], [5.98, 1.98, 31.34], [6.98, 4.03, 29.65], [5.98, 1.98, 28.03], [6.98, 4.02, 26.4], [5.98, 1.97, 24.8], [7.01, 4.03, 23.13], [5.91, 1.99, 21.54], [1.99, 9.14, 32.9], [0.99, 7.09, 31.34], [1.99, 9.14, 29.65], [0.99, 7.09, 28.03], [1.99, 9.13, 26.41], [1.0, 7.09, 24.8], [1.98, 9.14, 23.16], [0.96, 7.23, 21.59], [2.99, 6.07, 32.9], [1.99, 4.02, 31.34], [2.99, 6.07, 29.65], [1.99, 4.03, 28.03], [2.99, 6.07, 26.39], [1.99, 4.04, 24.81], [2.99, 6.04, 23.08], [2.03, 3.89, 21.63], [3.98, 3.0, 32.9], [2.98, 0.96, 31.34], [3.99, 3.01, 29.65], [2.98, 0.96, 28.03], [3.99, 3.0, 26.43], [2.99, 0.95, 24.81], [3.99, 2.98, 23.24], [2.84, 0.94, 21.45], [0.99, 1.98, 32.9], [9.97, 10.15, 31.34], [0.99, 1.98, 29.65], [9.97, 10.16, 28.03], [0.98, 1.99, 26.43], [9.96, 10.17, 24.84], [0.98, 1.99, 23.25], [9.93, -0.02, 21.75]], "largest_force_eV_per_A": 0.047}, "notes_on_the_results": {"warnings": ["The joined cell has rearranged, moving an atom of Si in NiSi by 2.3 Å, and another search could end elsewhere."]}, "run_times": ["structure search with the learned potential PET-MAD and D3 (200 atoms): 423 s on 16 vCPUs (AMD EPYC).", "r²SCAN+rVV10 relaxation of a slab in our DFT code, 5 runs (80 to 200 atoms): 309 to 1,560 s each on 16 vCPUs (Intel Xeon).", "r²SCAN+rVV10 single point of a slab in our DFT code, 2 runs (200 atoms): 480 to 558 s each on 60 vCPUs (AMD EPYC).", "r²SCAN+rVV10 single point of a slab in our DFT code, 3 runs (80 to 120 atoms): 253 to 272 s each on 16 vCPUs (Intel Xeon)."]}